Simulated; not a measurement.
{"formula": "PdF2", "space_group": "Pbca", "property": "spin–orbit splittings at the band edges", "method": {"name": "r²SCAN with spin–orbit coupling", "program": "dft", "known_error": "In our tests on 11 semiconductors with no atom heavier than tellurium, r²SCAN's split-off energies were typically 5% under the measured ones (in Carrier and Wei, arXiv:cond-mat/0403409), while its gaps are usually too narrow, and its spin splittings have had only one test against measurement (Sakano et al., arXiv:1205.3005)."}, "notes": ["The bands, and so the gap, were made self-consistent with spin–orbit coupling, with no atom moved.", "The crystal has an inversion, which with time reversal keeps every level twofold, so no band's spins are split.", "Coordinates of k are in the reciprocal axes of the conventional cell."], "caution": "The crystal's structure or ground state is in some doubt; see the notes after the results.", "structure": {"cell": {"a": 4.445, "b": 5.364, "c": 7.014}, "sites": [["Pd", "4a", 0, 0, 0], ["F", "8c", 0.1643, 0.1917, 0.3829]], "relaxed_in": "r²SCAN", "starting_structure": "a calculated one from the Open Quantum Materials Database"}, "values": {"r²SCAN_gap_without_the_coupling_eV": 0.96, "r²SCAN_gap_with_the_coupling_eV": 0.89, "valence_top_at": "Γ", "conduction_bottom_at": "zone-boundary point k = (0, 0, 0.5)", "valence_spin_splitting_meV": 0, "valence_spin_splitting_coefficient_α_eV_Å": 0, "conduction_spin_splitting_meV": 0, "conduction_spin_splitting_coefficient_α_eV_Å": 0}, "ground_state": {"method": "r²SCAN", "program": "dft", "energy_above_hull_meV_per_atom": 54, "magnetic_order": "none"}, "notes_on_the_results": {"notes": ["Without the coupling, neither edge is a threefold level that lies clear of the other bands, so no split-off energy is given.", "The remaining notes are on the crystal's structure and ground state.", "The crystal's relaxation moved far from the starting structure.", "The crystal lies 54 meV per atom above another structure of this formula, a measured one (COD 1008246) in space group Pa-3.", "Another structure of this formula, a measured one (COD 2310524) in space group P4_2/mnm, lies 52 meV per atom below the crystal.", "In our tests on compounds of Rh, Ir, Pd, Pt or Au with oxygen or a halogen, so narrow a gap in r²SCAN was typically 45 to 65% narrower than HSE06's, which may itself be too wide."]}, "run_times": {"this_property": ["r²SCAN+SOC single point with band energies (12 atoms, 90 k-points, with a search for the band edges over many further k-points): 10 s on 16 vCPUs (AMD EPYC)."]}}